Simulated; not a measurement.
{"molecule": "BH(OH)2", "what": "How dihydroxyborane ionises, takes up an electron and breaks into ions, in the gas", "formula": "H3BO2", "ligands": {"OH": "hydroxo"}, "about": "Each species is calculated as one molecule in vacuum, in its lowest form found. Molecules are chosen to fill series, and some have never been made.", "series": ["The ions of MH(OH)2, in the gas", "The ions of B(OH)2X, in the gas", "The ions of BHX2, in the gas", "The ions of BH₃₋ₙ(OH)ₙ, in the gas", "The ions of BH(OH)ₙ, in the gas", "Ions by the loss of H from MH(OH)2, in the gas", "Ions by the loss of X from B(OH)2X, in the gas", "Ions by the loss of H from BHX2, in the gas", "Ions by the loss of H from BH₃₋ₙ(OH)ₙ, in the gas", "Ions by the loss of H from BH(OH)ₙ, in the gas", "Ions by the loss of OH from MH(OH)2, in the gas", "Ions by the loss of OH from B(OH)2X, in the gas", "Ions by the loss of X from BHX2, in the gas", "Ions by the loss of OH from BH₃₋ₙ(OH)ₙ, in the gas"], "method": {"program": "PySCF 2.15.1, with density fitting. Our own code converges most of its orbitals, by direct minimisation, moves the atoms, and does some of its sums in a faster order.", "structures": "Relaxed in ωB97X-D3(BJ) and def2-TZVP (def2-SVP on C and H past 12 atoms), with core potentials beyond Kr, and with diffuse s and p functions for an anion. Differences of its forces gave the harmonic vibrations. Hirshfeld's charges and spins rest on spherical, spin-restricted Hartree–Fock atoms in their ground configurations, with fractional fillings.", "search": "A neutral's shapes, conformers and spins were searched with the learned potential OrbMol-v2, and then with DFT. Each ion was relaxed in its likely spins, first in def2-SVP, from the neutral's structure, from forms that the potential proposed and, with up to 8 atoms, from stretched and bent ones. It's the lowest form that any start reached, even if its bonds changed. Other isomers weren't searched for, and may lie lower.", "energies": "Differences of single points on those structures, with all electrons and scalar relativity (X2C), in x2c-TZVPPall with diffuse s, p and d functions (on H, x2c-TZVPall with a diffuse s). Each electronic state is the lowest found in ωB97X-D3(BJ), and the other methods start from it. Open shells are unrestricted, and so is a singlet where that was found to lower it. The main method is ωB97M-V, whose VV10 term is added after convergence, and B2GP-PLYP is a double hybrid. Each species has the spin that is lowest in ωB97M-V, unless all three other functionals put another lower. PBE0, and r²SCAN more so, tend to spread a hole or an extra electron too widely, which makes such ions too stable. An anion counts only if it holds its electron, in ωB97M-V and at its own structure, since the energy of one that doesn't depends on the basis.", "CCSD(T)": "On BHandHLYP's determinant of the same state, in x2c-QZVPPall with diffuse s to f functions (on H, x2c-TZVPPall with diffuse s and p). The empty orbitals are cut to the natural ones with fillings over about 10⁻⁴, and MP2 adds the rest. The valence is correlated, with the outer core of groups 1 to 12 and the filled d shell of groups 13 and 14. It isn't extrapolated to a complete basis.", "shared_terms": "Every method's value includes the same spin–orbit shift, from two-component X2C with Boettger's screening, in a split-valence basis, with 30% exact and 70% non-collinear Slater exchange, whose spin part is scaled where a transition metal's spin would otherwise change. In tests that scaling itself lowered a state by up to 0.14 eV (2% of an ionisation energy), and which states had it isn't recorded. The shift can also miss much of a degenerate level's lowering, which matters most in small radicals of heavy metals. Adiabatic values and thresholds are for 0 K, with the same unscaled zero-point energies. Vertical ones have none. An affinity is positive where the anion lies below the neutral.", "neutrals_whose_search_was_refined_in_PBE0-D3(BJ)_in_dft": ["B(OH)2", "BH(OH)", "OH"]}, "checks_against_measurements": ["On 58 measured vertical ionisation energies of main-group molecules (all closed-shell, and mostly halides, hydrides and organics), ωB97M-V is off by a mean of 0.14 eV (1.3%), which passes the limit of 3% that was set beforehand, as do its trends. It had no case like this one, so this counts as unchecked.", "On 34 measured adiabatic ionisation energies of main-group molecules (mostly small hydrides, halides and alkyls, and none of Ga, In, Sn or Zn), ωB97M-V is off by a mean of 0.16 eV (1.6%), which passes the limit of 3% that was set beforehand, as do its trends. It had no case like this one, so this counts as unchecked.", "On 16 measured thresholds of dissociative ionisation (of halomethanes, three hydrides and three carbonyls), ωB97M-V is off by a mean of 0.25 eV (2.1%), which passes the limit of 3% that was set beforehand, as do its trends. It had no case like this one, so this counts as unchecked.", "Vertical affinities and the other thresholds have no check of their own."], "check_of_the_search": "120 of these molecules, of up to 25 atoms, were drawn at random and calculated again from other starts, with twice the search. Of 63 main-group ones, 59 kept their ionisation energies and adiabatic affinity within 0.05 eV (about 0.5% of an ionisation energy), and in 1 a value changed by over 0.2 eV or only one search found the ion. Of 57 with a transition metal, 54 kept their ionisation energies and adiabatic affinity within 0.05 eV (about 0.5% of an ionisation energy), and in none a value changed by over 0.2 eV or only one search found the ion.", "check_in_a_second_code": "Psi4 1.11 repeated ωB97M-V's single points for 56 small molecules drawn at random, from its own first guess and with no search for the electronic state. Of 99 adiabatic ionisation energies and affinities, 88 agree within 0.02 eV (about 0.2% of an ionisation energy, or 1% of an affinity), and 9 differ by over 0.1 eV. In 8 of those Psi4's total energies are the higher, as they would be if it stopped in a higher state. The median difference is 0.3 meV. ", "ionisation": {"vertical_ionisation_energy": {"eV": {"ωB97M-V": 12.28, "PBE0-D3(BJ)": 12.08, "r²SCAN-D4": 11.89, "B2GP-PLYP-D3(BJ)": 12.38, "CCSD(T)": 12.46}, "agreement": "They agree on its sign, and span 0.57 eV (5% of ωB97M-V's).", "of_which_eV": {"spin–orbit": 0.0}}, "adiabatic_ionisation_energy": {"eV": {"ωB97M-V": 11.15, "PBE0-D3(BJ)": 10.94, "r²SCAN-D4": 10.73, "B2GP-PLYP-D3(BJ)": 11.14, "CCSD(T)": 11.34}, "agreement": "They agree on its sign, and span 0.61 eV (5% of ωB97M-V's).", "of_which_eV": {"zero-point": -0.24, "spin–orbit": 0.0}}, "the_ion's_relaxation_from_the_neutral's_structure_in_ωB97M-V_eV": -0.89, "the_orbital_that_is_emptied_in_ωB97M-V": {"percent_on": {"O 2p": 96}, "rms_radius_Å": 1.4, "without_that_electron_it_is_a": "doublet"}}, "attachment": {"notes": ["At the neutral's structure, BH(OH)2⁻ isn't bound in these calculations, so no vertical affinity is given.", "No form of BH(OH)2⁻ was found that holds its electron and lies less than 1 eV above BH(OH)2, in ωB97X-D3(BJ) and without zero-point energy."]}, "breaking": {"a_threshold_is": "The least energy that an electron has to bring, for two parts at rest in their lowest forms. An ion can appear later than that, since no barrier or rate of breaking is calculated, and attachment happens only at the molecule's resonances, which aren't calculated either. A negative threshold means that the step gives out energy. To break a bond into neutrals or an ion pair, an electron usually has to excite the molecule first, which can take several eV more than the energy given. Only the breaks that are listed were calculated, and another, such as one within a ligand or the loss of H2 or HX, may need less.", "breaks": [{"parts": [{"species": "B(OH)2", "name": "dihydroxoboron", "spins": {"B(OH)2": "doublet", "B(OH)2⁺": "singlet", "B(OH)2⁻": "singlet"}, "in_ωB97M-V_eV": {"adiabatic ionisation energy": 6.64, "adiabatic electron affinity": 0.56}}, {"species": "H", "name": "hydrogen atom", "spins": {"H": "doublet", "H⁺": "singlet", "H⁻": "singlet"}, "in_ωB97M-V_eV": {"adiabatic ionisation energy": 13.45, "adiabatic electron affinity": 0.76}}], "thresholds": [{"bond dissociation energy at 0 K": "BH(OH)2 → B(OH)2 + H", "eV": {"ωB97M-V": 4.55, "PBE0-D3(BJ)": 4.33, "r²SCAN-D4": 4.29, "B2GP-PLYP-D3(BJ)": 4.45, "CCSD(T)": 4.53}, "agreement": "They agree on its sign, and span 0.26 eV (6% of ωB97M-V's).", "of_which_eV": {"zero-point": -0.31, "spin–orbit": 0.0}}, {"dissociative ionisation": "e⁻ + BH(OH)2 → B(OH)2⁺ + H + 2 e⁻", "eV": {"ωB97M-V": 11.19, "PBE0-D3(BJ)": 11.18, "r²SCAN-D4": 11.2, "B2GP-PLYP-D3(BJ)": 11.19, "CCSD(T)": 11.34}, "agreement": "They agree on its sign, and span 0.16 eV (1% of ωB97M-V's).", "of_which_eV": {"zero-point": -0.35, "spin–orbit": 0.0}, "dissociation_energy_of_BH(OH)2⁺_into_these_in_ωB97M-V_eV": 0.04}, {"dissociative ionisation": "e⁻ + BH(OH)2 → B(OH)2 + H⁺ + 2 e⁻", "eV": {"ωB97M-V": 18.01, "PBE0-D3(BJ)": 17.96, "r²SCAN-D4": 17.89, "B2GP-PLYP-D3(BJ)": 18.02, "CCSD(T)": 18.13}, "agreement": "They agree on its sign, and span 0.24 eV (1% of ωB97M-V's).", "of_which_eV": {"zero-point": -0.31, "spin–orbit": 0.0}, "dissociation_energy_of_BH(OH)2⁺_into_these_in_ωB97M-V_eV": 6.86}, {"dissociative attachment": "e⁻ + BH(OH)2 → B(OH)2⁻ + H", "eV": {"ωB97M-V": 3.99, "PBE0-D3(BJ)": 3.99, "r²SCAN-D4": 4.01, "B2GP-PLYP-D3(BJ)": 4.05, "CCSD(T)": 3.96}, "agreement": "They agree on its sign, and span 0.09 eV (2% of ωB97M-V's).", "of_which_eV": {"zero-point": -0.32, "spin–orbit": 0.0}}, {"dissociative attachment": "e⁻ + BH(OH)2 → B(OH)2 + H⁻", "eV": {"ωB97M-V": 3.79, "PBE0-D3(BJ)": 3.74, "r²SCAN-D4": 3.61, "B2GP-PLYP-D3(BJ)": 3.94, "CCSD(T)": 3.8}, "agreement": "They agree on its sign, and span 0.33 eV (9% of ωB97M-V's).", "of_which_eV": {"zero-point": -0.31, "spin–orbit": 0.0}}, {"ion pair": "e⁻ + BH(OH)2 → B(OH)2⁺ + H⁻ + e⁻", "eV": {"ωB97M-V": 10.43, "PBE0-D3(BJ)": 10.6, "r²SCAN-D4": 10.52, "B2GP-PLYP-D3(BJ)": 10.68, "CCSD(T)": 10.62}, "agreement": "They agree on its sign, and span 0.25 eV (2% of ωB97M-V's).", "of_which_eV": {"zero-point": -0.35, "spin–orbit": 0.0}}]}, {"parts": [{"species": "BH(OH)", "name": "hydrido(hydroxo)boron", "spins": {"BH(OH)": "doublet", "BH(OH)⁺": "singlet", "BH(OH)⁻": "singlet"}, "in_ωB97M-V_eV": {"adiabatic ionisation energy": 6.82}}, {"species": "OH", "name": "hydroxyl radical", "spins": {"OH": "doublet", "OH⁺": "triplet", "OH⁻": "singlet"}, "in_ωB97M-V_eV": {"adiabatic ionisation energy": 12.98, "adiabatic electron affinity": 1.7}}], "thresholds": [{"bond dissociation energy at 0 K": "BH(OH)2 → BH(OH) + OH", "eV": {"ωB97M-V": 6.4, "PBE0-D3(BJ)": 6.21, "r²SCAN-D4": 6.13, "B2GP-PLYP-D3(BJ)": 6.31, "CCSD(T)": 6.36}, "agreement": "They agree on its sign, and span 0.27 eV (4% of ωB97M-V's).", "of_which_eV": {"zero-point": -0.28, "spin–orbit": 0.0}}, {"dissociative ionisation": "e⁻ + BH(OH)2 → BH(OH)⁺ + OH + 2 e⁻", "eV": {"ωB97M-V": 13.22, "PBE0-D3(BJ)": 13.29, "r²SCAN-D4": 13.28, "B2GP-PLYP-D3(BJ)": 13.23, "CCSD(T)": 13.31}, "agreement": "They agree on its sign, and span 0.09 eV (1% of ωB97M-V's).", "of_which_eV": {"zero-point": -0.29, "spin–orbit": 0.0}, "dissociation_energy_of_BH(OH)2⁺_into_these_in_ωB97M-V_eV": 2.07}, {"dissociative ionisation": "e⁻ + BH(OH)2 → BH(OH) + OH⁺ + 2 e⁻", "eV": {"ωB97M-V": 19.38, "PBE0-D3(BJ)": 19.16, "r²SCAN-D4": 19.13, "B2GP-PLYP-D3(BJ)": 19.24, "CCSD(T)": 19.28}, "agreement": "They agree on its sign, and span 0.25 eV (1% of ωB97M-V's).", "of_which_eV": {"zero-point": -0.32, "spin–orbit": 0.0}, "dissociation_energy_of_BH(OH)2⁺_into_these_in_ωB97M-V_eV": 8.23}, {"dissociative attachment": "e⁻ + BH(OH)2 → BH(OH)⁻ + OH", "eV": {"ωB97M-V": 6.27, "PBE0-D3(BJ)": 6.26, "r²SCAN-D4": 6.24, "B2GP-PLYP-D3(BJ)": 6.36, "CCSD(T)": 6.23}, "agreement": "They agree on its sign, and span 0.13 eV (2% of ωB97M-V's).", "of_which_eV": {"zero-point": -0.31, "spin–orbit": 0.0}}, {"dissociative attachment": "e⁻ + BH(OH)2 → BH(OH) + OH⁻", "eV": {"ωB97M-V": 4.7, "PBE0-D3(BJ)": 4.63, "r²SCAN-D4": 4.52, "B2GP-PLYP-D3(BJ)": 4.57, "CCSD(T)": 4.58}, "agreement": "They agree on its sign, and span 0.18 eV (4% of ωB97M-V's).", "of_which_eV": {"zero-point": -0.28, "spin–orbit": 0.0}}, {"ion pair": "e⁻ + BH(OH)2 → BH(OH)⁺ + OH⁻ + e⁻", "eV": {"ωB97M-V": 11.52, "PBE0-D3(BJ)": 11.71, "r²SCAN-D4": 11.67, "B2GP-PLYP-D3(BJ)": 11.49, "CCSD(T)": 11.54}, "agreement": "They agree on its sign, and span 0.22 eV (2% of ωB97M-V's).", "of_which_eV": {"zero-point": -0.28, "spin–orbit": 0.0}}]}], "notes": ["In ωB97M-V the lowest dissociative ionisation here is e⁻ + BH(OH)2 → B(OH)2⁺ + H + 2 e⁻, at 11.19 eV. It's the lowest in the other methods too.", "In ωB97M-V the lowest dissociative attachment here is e⁻ + BH(OH)2 → B(OH)2 + H⁻, at 3.79 eV. It's the lowest in the other methods too."]}, "structures": [{"species": "BH(OH)2", "spin": "singlet", "starts_relaxed": {"by the learned potential": 32, "by DFT": 4}, "in_ωB97X-D3(BJ)": {"parts": [{"part": "B", "count": 1, "Hirshfeld_charge_e": 0.24}, {"part": "H", "count": 1, "distances_Å": {"B–H": 1.198}, "Hirshfeld_charge_e": -0.06}, {"part": "OH", "count": 1, "distances_Å": {"B–O": 1.37}, "Hirshfeld_charge_e": -0.1}, {"part": "OH", "count": 1, "distances_Å": {"B–O": 1.36}, "Hirshfeld_charge_e": -0.09}], "angles_degrees": {"H–B–O": [119, 122], "O–B–O": [119]}, "zero_point_energy_eV": 1.165, "harmonic_wavenumbers_cm⁻¹": "478 533 632 936 969 1010 1117 1246 1456 2638 3860 3918", "atoms_Å": "B 0.000 0.000 0.000; H 0.151 -1.168 0.219; O 0.656 0.643 -1.016; H 1.235 0.067 -1.519; O -0.853 0.706 0.790; H -0.905 1.633 0.532"}}, {"species": "BH(OH)2⁺", "spin": "doublet", "⟨S²⟩_in_ωB97M-V": 0.76, "starts_relaxed": {"by the learned potential": 26, "by DFT": 7}, "in_ωB97X-D3(BJ)": {"parts": [{"part": "B", "count": 1, "Hirshfeld_charge_e": 0.47, "Hirshfeld_spin": 0.14}, {"part": "H", "count": 1, "distances_Å": {"B–H": 1.371}, "Hirshfeld_charge_e": 0.19, "Hirshfeld_spin": 0.41}, {"part": "OH", "count": 2, "distances_Å": {"B–O": 1.302}, "Hirshfeld_charge_e": 0.17, "Hirshfeld_spin": 0.22}], "angles_degrees": {"H–B–O": [109, 110], "O–B–O": [141]}, "zero_point_energy_eV": 0.926, "harmonic_wavenumbers_cm⁻¹": "92 255 440 472 572 717 830 1021 1268 1666 3793 3811", "atoms_Å": "B 0.000 0.000 0.000; H -0.191 -1.303 0.378; O 0.808 0.047 -1.020; H 1.453 -0.609 -1.325; O -0.688 0.784 0.781; H -1.457 0.581 1.334"}}], "run_times": ["search over shapes, conformers and spins, with the learned potential OrbMol-v2 (6 atoms): 29 s on 4 vCPUs (AMD EPYC).", "ωB97X-D3(BJ) relaxations of a neutral species, with its vibrations, and its single points in four functionals and with spin–orbit coupling, and its ions at that structure, its Hartree–Fock orbitals and its dipole in small fields, in PySCF, 5 runs (1 to 6 atoms): 6 to 279 s each on 4 vCPUs (AMD EPYC).", "CCSD(T) in a quadruple-zeta basis, in PySCF, 14 runs (1 to 6 atoms): 4 to 67 s each on 4 vCPUs (AMD EPYC).", "search over the ions' shapes, conformers and spins, with the learned potential OrbMol-v2, 3 runs (4 to 6 atoms): 26 to 32 s each on 4 vCPUs (AMD EPYC, Intel Xeon).", "ωB97X-D3(BJ) relaxations of a cation, with its vibrations, and its single points in four functionals and with spin–orbit coupling, in PySCF, 5 runs (1 to 6 atoms): 4 to 254 s each on 4 vCPUs (AMD EPYC, Intel Xeon).", "ωB97X-D3(BJ) relaxations of an anion, in PySCF (6 atoms): 118 s on 4 vCPUs (AMD EPYC).", "ωB97X-D3(BJ) relaxations of an anion, with its vibrations, and its single points in four functionals and with spin–orbit coupling, in PySCF, 4 runs (1 to 5 atoms): 4 to 101 s each on 4 vCPUs (AMD EPYC)."]}